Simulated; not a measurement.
{"formula": "C4H2OS4", "space_group": "P2_1/c", "property": "band gap", "method": {"name": "HSE06, without phonons or spin–orbit coupling, but for the values that name the coupling", "program": "dft", "known_error": ""}, "notes": ["HSE06's band edges were sought on its k-mesh, at points where the ground state's bands lie at or near their edges, and where its own levels pointed to a narrower gap. So a place that symmetry doesn't fix is usually taken from those bands, and is only rough.", "Coordinates of k are in the reciprocal axes of the conventional cell."], "structure": {"cell": {"a": 7.743, "b": 3.892, "c": 21.301, "beta": 97.52}, "sites": [["C", "4e", 0.0194, 0.2326, 0.1003], ["C", "4e", 0.2233, 0.0472, 0.8428], ["C", "4e", 0.2873, 0.0435, 0.9051], ["C", "4e", 0.4493, 0.6306, 0.6526], ["H", "4e", 0.3439, 0.6991, 0.1617], ["H", "4e", 0.4111, 0.1379, 0.1557], ["O", "4e", 0.1497, 0.1224, 0.5886], ["S", "4e", 0.0157, 0.6118, 0.3215], ["S", "4e", 0.1578, 0.6231, 0.4578], ["S", "4e", 0.3593, 0.2136, 0.7904], ["S", "4e", 0.4963, 0.2125, 0.9264]], "relaxed_in": "r²SCAN+rVV10", "starting_structure": "a measured one from the Crystallography Open Database"}, "values": {"band_gap_eV": 3.34, "gap_type": "indirect", "valence_top_at": "near k = (0.5, 0.34, 0)", "conduction_bottom_at": "near k = (0.03, 0.46, 0.17)", "least_direct_gap_eV": 3.39, "least_direct_gap_at": "near k = (0.47, 0.41, −0.03)", "band_gap_with_spin_orbit_eV": 3.34}, "ground_state": {"method": "r²SCAN+rVV10", "program": "dft", "energy_above_hull_meV_per_atom": 284, "band_gap_eV": 2.53, "magnetic_order": "none"}, "notes_on_the_results": {"notes": ["Spin–orbit coupling doesn't change the gap in r²SCAN on this structure, and so is taken not to change HSE06's.", "The remaining notes are on the crystal's structure and ground state.", "Its volume ends 5% smaller than in the measured structure from which it began. The calculation leaves out thermal and zero-point expansion."]}, "run_times": {"this_property": ["HSE06 single point with band energies (44 atoms, 18 k-points, bands at 9 k-points): 50 s on 32 vCPUs (Intel Xeon).", "r²SCAN single point, 2 runs (44 atoms): 9 s (18 k-points) and 15 s (70 k-points) on 16 vCPUs (AMD EPYC).", "r²SCAN single point with band energies, 3 runs (44 atoms, 18 k-points): from 11 s (bands at 44 k-points) to 24 s (bands at 62 k-points) on 16 vCPUs, summing to 47 s.", "r²SCAN+SOC single point with band energies (44 atoms, 18 k-points, with a search for the band edges over many further k-points): 18 s on 16 vCPUs (AMD EPYC).", "Together these used 50 vCPU-minutes.", "Of these, the runs added for a study of the band edges with spin–orbit coupling (methods run: r²SCAN, r²SCAN+SOC) used 24 vCPU-minutes.", "A calculation may also rest on runs that weren't added for it."]}}